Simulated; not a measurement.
{"formula": "La2ScRh3Sb4", "space_group": "P-4m2", "property": "relaxed structure and formation energy", "method": {"name": "r²SCAN", "program": "dft", "known_error": "On compounds other than oxides and halides in our tests, it missed measured formation enthalpies by 0.06 eV per atom and volumes by 1.6% on average. Its competing phases and elements may have used any of our builds. Put on one zero, their energies agreed within 0.13 meV per atom in nine of ten, but about one magnetic run in fifty ended in another state."}, "notes": ["A learned potential took the relaxation's first steps, and DFT finished it. No distortion of lower symmetry was looked for, except any that an order of spins or orbitals brings, so the crystal may be unstable against one.", "The values with spin–orbit coupling rest on a further run, with no atom moved. All the others leave it out.", "The hull is built from a list of measured and predicted phases of these elements, in the same method. Most of those were relaxed by a learned potential and then loosely by DFT, which in a few left the potential's cell as it was.", "In our tests the cohesive energies of 22 transition metals missed by 0.4 eV per atom on average, and a compound carries its elements' errors in proportion.", "The states at the Fermi level are averaged over about 0.1 eV.", "A label such as Rh1 counts that element's sites, in the structure's order.", "Our list of phases has no other structure of this formula, so none was compared."], "values": {"formation_energy_eV_per_atom": -0.988, "energy_above_hull_meV_per_atom": 106, "cohesive_energy_eV_per_atom": 4.83, "band_gap_eV": 0.0, "states_at_fermi_level_per_eV_per_atom": 0.44, "unenhanced_sommerfeld_coefficient_mJ_per_K2_per_mol_of_atoms": 1.05, "density_g_per_cm3": 8.06, "volume_Å3_per_atom": 23.04, "magnetic_order": "none", "formation_energy_with_spin_orbit_eV_per_atom": -0.984, "band_gap_with_spin_orbit_eV": 0.0, "states_at_fermi_level_with_spin_orbit_per_eV_per_atom": 0.45, "dimensions_of_bonding": 3, "is_polar": false, "nearest_neighbours_Å": {"Rh–Sb": 2.61, "Sc–Sb": 2.81, "La–Sb": 3.46}, "neighbours": {"La": "8 Sb (4 at 3.46 and 4 at 3.47 Å), 6 Rh (4 at 3.48 and 2 at 3.74 Å) and 2 Sc at 3.74 Å", "Sc": "4 Sb at 2.81 Å, 4 Rh at 3.21 Å and 4 La at 3.74 Å", "Rh1": "4 Sb at 2.81 Å, 4 Sc at 3.21 Å and 4 La at 3.74 Å", "Rh2": "5 Sb (4 at 2.61 and 1 at 2.64 Å) and 4 La at 3.48 Å", "Sb1 and Sb2": "4 Rh at 2.61 Å, 4 Sb at 3.21 Å and 4 La at 3.46 Å", "Sb3": "3 Rh (1 at 2.64 and 2 at 2.81 Å), 2 Sc at 2.81 Å and 4 La at 3.47 Å"}, "lowest_mixture_of_other_formulas": [{"formula": "LaRh2Sb2", "space_group": "P4/nmm", "share_of_atoms": 0.5, "formation_energy_eV_per_atom": -0.944, "structure_is_by_analogy": true}, {"formula": "ScRhSb", "space_group": "F-43m", "share_of_atoms": 0.3, "formation_energy_eV_per_atom": -1.05, "structure_is_from": "OQMD"}, {"formula": "LaSb", "space_group": "Fm-3m", "share_of_atoms": 0.2, "formation_energy_eV_per_atom": -1.534, "structure_is_from": "the Materials Project"}], "energy_above_that_mixture_meV_per_atom": 106}, "structure": {"cell": {"a": 4.542, "c": 11.168}, "sites": [["La", "2g", 0, 0.5, 0.266], ["Sc", "1a", 0, 0, 0], ["Rh", "1b", 0.5, 0.5, 0], ["Rh", "2g", 0, 0.5, 0.6151], ["Sb", "1c", 0.5, 0.5, 0.5], ["Sb", "1d", 0, 0, 0.5], ["Sb", "2g", 0, 0.5, 0.8516]], "relaxed_in": "r²SCAN", "before_relaxation": {"source": "a calculated one from the Alexandria database", "space_group": "P-4m2", "cell": {"a": 4.537, "c": 11.313}, "sites": [["La", "2g", 0, 0.5, 0.2647], ["Sc", "1a", 0, 0, 0], ["Rh", "1b", 0.5, 0.5, 0], ["Rh", "2g", 0, 0.5, 0.6189], ["Sb", "1c", 0.5, 0.5, 0.5], ["Sb", "1d", 0, 0, 0.5], ["Sb", "2g", 0, 0.5, 0.8519]]}}, "notes_on_the_results": {"notes": ["The formation energy is relative to double hcp La, hcp Sc (ferromagnetic in r²SCAN, unlike the real metal; the moments lower that metal by about 40 meV per Sc atom), fcc Rh and rhombohedral Sb.", "No lower state came from starting with parallel or opposed spins."]}, "run_times": {"relaxation_and_ground_state": ["The learned potential PET-MAD, first guess at the structure, which DFT may not use (10 atoms): 12 s on 4 vCPUs (AMD EPYC).", "r²SCAN single point, 8 runs: from 11 s (10 atoms, 36 k-points, spin-polarised) to 86 s (20 atoms, 64 k-points, spin-polarised, light settings) on 4 vCPUs, summing to 4.9 min.", "r²SCAN single point (20 atoms, 64 k-points, spin-polarised, light settings): 17 s on 16 vCPUs (AMD EPYC).", "r²SCAN relaxation (10 atoms, 192 k-points, 5 steps): 31 s on 16 vCPUs (Intel Xeon).", "r²SCAN single point with band energies (10 atoms, 196 k-points, bands at 121 k-points): 10 s on 16 vCPUs (AMD EPYC).", "r²SCAN single point with density of states (10 atoms, 147 k-points, 1,176-point k-mesh for the density of states): 14 s on 16 vCPUs (AMD EPYC).", "r²SCAN+SOC single point with density of states (10 atoms, 147 k-points, 1,176-point k-mesh for the density of states): 1.8 min on 16 vCPUs (Intel Xeon).", "Together these used 69 vCPU-minutes."]}}